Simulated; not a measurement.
{"formula": "MnGe2Te2F2", "space_group": "P-4m2", "property": "effective masses", "method": {"name": "r²SCAN without spin–orbit coupling or phonons, as the bare bands' conductivity masses, averaged over each edge's carriers at 300 K", "program": "The DFT code and BoltzTraP2 26.3.1", "known_error": "We have no test on magnets, whose masses depend strongly on the functional."}, "notes": ["A carrier's mass is the harmonic mean over directions.", "The distance to the next band is the least at one k-point, among the states within 0.1 eV of the edge.", "The moments are held in their order, which a real crystal may have lost at 300 K. Another order, even of nearly the same energy, can halve or double a heavy mass.", "Values are capped at 50 mₑ. A heavier mass is only rough, and the interpolation's noise can make it far too light.", "The remaining notes are on the crystal's structure and ground state.", "r²SCAN can choose the wrong magnetic order, or give one to a crystal that really has none."], "caution": "Some of these results are doubtful; see the notes after them.", "values": {"electron_mass_mₑ": 0.32, "electron_masses_by_direction_mₑ": {"in the ab plane": 0.24, "along c": 1.1}, "electron_density_of_states_mass_mₑ": 0.39, "effective_density_of_conduction_states_at_300_K_per_cm3": 6.2e+18, "distance_to_the_next_conduction_band_of_its_spin_eV": 0.13, "hole_mass_mₑ": 0.37, "hole_masses_by_direction_mₑ": {"in the ab plane": 0.25, "along c": "over 50"}, "hole_density_of_states_mass_mₑ": 1.1, "effective_density_of_valence_states_at_300_K_per_cm3": 2.7e+19, "distance_to_the_next_valence_band_of_its_spin_eV": 0.4}, "structure": {"cell": {"a": 3.936, "c": 9.434}, "sites": [["Mn", "1a", 0, 0, 0], ["Ge", "2g", 0, 0.5, 0.3561], ["Te", "2g", 0, 0.5, 0.8032], ["F", "1c", 0.5, 0.5, 0.5], ["F", "1d", 0, 0, 0.5]], "relaxed_in": "r²SCAN", "starting_structure": "a calculated one from the Open Quantum Materials Database"}, "ground_state": {"method": "r²SCAN", "program": "dft", "energy_above_hull_meV_per_atom": 435, "magnetic_order": "antiferromagnetic"}, "notes_on_the_results": {"notes": ["Holes: 0.25 mₑ in the ab plane and over 15000 along c, with a harmonic mean of 0.37. Their density-of-states mass, with all bands and valleys, is 1.06 mₑ. At the edge's own wavevector, the next band of its spin lies 0.44 eV lower. Among the states within 0.1 eV of the edge, that vertical distance falls to about 0.40 eV.", "The gap of these bands, 0.33 eV, is well under HSE06's, 0.67, so a light band's mass is probably too light.", "The real crystal may be a metal, without these band edges.", "The magnetic cell is twice as large as the crystal's primitive cell. That folds the bands, so the next band can be the same one, brought from another wavevector.", "The remaining notes are on the crystal's structure and ground state.", "Without a U, the gap in r²SCAN of a compound with moments on an open d shell can be several times too narrow."]}, "run_times": {"this_property": ["r²SCAN single point with band energies, 6 runs (14 atoms, 147 k-points, spin-polarised): from 17 s (bands at 30 k-points) to 71 s (bands at 320 k-points) on 16 vCPUs (AMD EPYC), summing to 5.0 min.", "r²SCAN single point with band energies (14 atoms, 147 k-points, bands at 1 k-point, spin-polarised): 26 s on 4 vCPUs (AMD EPYC).", "BoltzTraP2, band interpolation and Boltzmann transport (14 atoms, 10 bands, 540 irreducible k-points): 14 s on 4 vCPUs (AMD EPYC).", "Together these used 83 vCPU-minutes."]}}